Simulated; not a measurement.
{"formula": "Sc5Ti", "space_group": "Cmmm", "property": "magnetic moments under pressure", "method": {"name": "r²SCAN, from cells of slightly less and more volume with the shape and atoms relaxed, at 0 K", "program": "dft", "known_error": "In our tests of r²SCAN on three strongly magnetic metals, the net moment's fall with pressure was within 12% of the measured one in two of them, but three times too small in YFe₂, and in 29 crystals whose d ln m/d ln V was 1 or more, another meta-GGA found no magnetic order in half, and typically differed by a factor of two in the rest."}, "notes": ["The remaining notes are on the crystal's structure and ground state.", "r²SCAN can give a metal moments that are too large, or that the real one lacks, and can choose the wrong order."], "structure": {"cell": {"a": 4.791, "b": 12.473, "c": 4.791}, "sites": [["Sc", "2a", 0, 0, 0], ["Sc", "4i", 0, 0.3357, 0], ["Sc", "4j", 0, 0.1644, 0.5], ["Ti", "2c", 0.5, 0, 0.5]], "relaxed_in": "r²SCAN", "starting_structure": "a calculated one from the Alexandria database"}, "values": {"log_moment_slope_with_log_volume": 0.1, "hydrostatic_bulk_modulus_GPa": 60.2}, "ground_state": {"method": "r²SCAN", "program": "dft", "energy_above_hull_meV_per_atom": 108, "magnetic_order": "ferromagnetic"}, "notes_on_the_results": {"notes": ["With 2% less and more volume (steps of 0.02 in ln V), and the shape and atoms relaxed, in the same magnetic order, the pressure changes by +1.24 and −1.16 GPa, which is a bulk modulus of 60.2 GPa. Each 1% of volume changes a by 0.33%, b by 0.34% and c by 0.33%.", "The integral of the spin density's size, which is 0.90 μB per atom, changes by −0.26% when squeezed and by +0.14% when stretched, so d ln m/d ln V is 0.10. The net moment changes by +0.025 and −0.026 μB per formula unit."]}, "run_times": {"this_property": ["r²SCAN relaxation in a fixed cell, 8 runs (6 atoms, 672 k-points, spin-polarised): from 9 s to 44 s (both of those: 1 step) on 16 vCPUs, summing to 3.4 min."]}}